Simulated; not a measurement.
{"material": "Im-3m Ta(100) on Fm-3m NbN(100)", "family": "joints between two conductors", "design": {"substrate": "NbN", "film": "Ta", "fit": 1}, "method": "One abrupt interface between two stoichiometric slabs in vacuum, at 0 K, with the film strained to the substrate. Indices are on the axes of each space group's standard setting. Each crystal was relaxed beforehand in r²SCAN+rVV10 in VASP. The learned potential PET-MAD ranked its faces and endings, and with D3 chose the arrangement, and but for magnetic metals and some other magnets set the film's thinning and inner displacements and each slab's far face, which DFT holds as they are. r²SCAN+rVV10 in our DFT code (PAW, 480 eV, dipole correction) relaxed up to 6 Å on each side of the interface, and the same atoms of each slab alone, for up to three pairs of endings. The values are those of the pair with the highest work of separation less the cost of its two cuts, which is the potential's less what the bare slabs gain in DFT.", "check_against_measurements": {"summary": "The works were compared with published values for 30 pairs. The 6 pairs of solid elements, whose values rest on estimated surface energies, were 0.27 J/m² off (root mean square), but the 24 of a metal on a carbide, nitride or boride, mostly measured as liquid drops and then raised by 28% (the median by which the solid metals' calculated surface energies exceed their liquids' measured surface tensions), were 1.3 J/m² too high on average, and their differences hardly beat predicting none (1.15 against 1.26 J/m²). The work functions of 41 faces, nearly all of elements, were 0.31 eV off, and 0.11 eV too low on average. Works between other compounds, and the distance, are unchecked. About a fifth of the library was added after this comparison: most of its magnets, ordered alloys and semimetals, every crystal of over 24 atoms, and those with Pr, Nd or a noble gas.", "properties": {"work of separation": {"bar": "missed, with an error in a change of 1.18 J/m², against a bar of 0.45 and 1.44 for predicting no change", "least_change_taken_as_resolved": "1.45 J/m²"}, "contact potential": {"bar": "missed, with an error in a change of 0.41 eV, against a bar of 0.30 and 0.82 for predicting no change", "least_change_taken_as_resolved": "0.45 eV"}}}, "warnings": ["Nothing tests how far the two crystals would react in time, or whether this interface could be grown. Other faces, endings or oxygen contents can give very different values."], "substrate": {"formula": "NbN", "space_group": "Fm-3m", "lattice_lengths_A": [4.404, 4.404, 4.404], "face": "(100)", "cells_in_the_ending": 1, "outer_planes_before_relaxing": "NbN, NbN at 2.2 Å", "on_the_relaxed_bare_face": "each element's outermost atom lies at a depth of 0.0 Å for N and 0.4 Å for Nb", "bare_work_function_eV": 3.25}, "film": {"formula": "Ta", "space_group": "Im-3m", "lattice_lengths_A": [3.294, 3.294, 3.294], "face": "(100)", "cells_in_the_ending": 1, "outer_planes_before_relaxing": "Ta, Ta at 1.6 Å", "note": "The lattice lengths are the unstrained crystal's, and the bare levels the strained film's.", "bare_work_function_eV": 3.91}, "fit": "8 cells of Ta(100) on 9 of NbN(100), with [011] along [011], in 87.3 Å² and 164 atoms; the film is strained by +0.3% and +0.3% in the plane and −0.3% along its normal", "values": {"work_of_separation_J_per_m2": 2.9, "shortest_distance_across_A": 2.2, "contact_potential_eV": 0.66}, "standard_errors": {}, "definitions": {"work_of_separation_J_per_m2": "The energy to part the interface into two relaxed slabs, with the film still strained.", "shortest_distance_across_A": "The shortest distance between an atom of the substrate and one of the film.", "contact_potential_eV": "The film's work function less the substrate's, on the bare faces that join."}, "search": ["the learned potential PET-MAD, with D3's dispersion, relaxed 32 placings, and has a work of separation of 2.89 J/m² for this one", "NbN ends, before relaxing and in one cell of its face, in NbN, NbN at 2.2 Å"], "other_endings": [], "bonding": "shortest distance across 2.20 Å (Ta–N, the film's atom first); contacts within 1.17 times their covalent radii and 0.7 Å of both atoms' shortest: Ta–N 13.7 per nm² at 2.20–2.41 Å, Ta–Nb 14.9 per nm² at 2.62–3.09 Å", "structure": {"cell_A": [[9.343, 0.0, 0.0], [0.0, 9.343, 0.0], [0.0, 0.0, 38.4]], "symbols": "Nb N Nb N Nb N Nb N Nb N Nb N Nb N Nb N Nb N Nb N Nb N Nb N Nb N Nb N Nb N Nb N Nb N Nb N Nb N Nb N Nb N Nb N Nb N Nb N Nb N Nb N Nb N Nb N Nb N Nb N Nb N Nb N Nb N Nb N Nb N Nb N Nb N Nb N Nb N Nb N Nb N Nb N Nb N Nb N Nb N Nb N Nb N Nb N Nb N Nb N Nb N Nb N Nb N Nb N Ta Ta Ta Ta Ta Ta Ta Ta Ta Ta Ta Ta Ta Ta Ta Ta Ta Ta Ta Ta Ta Ta Ta Ta Ta Ta Ta Ta Ta Ta Ta Ta Ta Ta Ta Ta Ta Ta Ta Ta Ta Ta Ta Ta Ta Ta Ta Ta Ta Ta Ta Ta Ta Ta Ta Ta", "substrate_atoms": 108, "positions_from_the_learned_potential_A": [[1.56, 1.56, 7.94], [0.01, 0.0, 7.66], [0.0, 0.0, 9.86], [1.56, 1.56, 10.05], [1.56, 1.56, 12.21], [0.0, -0.0, 12.21], [0.02, 9.1, 14.31], [1.62, 1.28, 14.49], [1.61, 1.37, 16.73], [0.05, 9.12, 16.51], [0.26, 9.17, 18.73], [1.66, 1.49, 18.97], [1.56, 4.67, 7.94], [0.01, 3.12, 7.66], [0.0, 3.12, 9.86], [1.56, 4.67, 10.05], [1.56, 4.67, 12.21], [0.0, 3.11, 12.21], [0.23, 3.02, 14.32], [1.79, 4.59, 14.42], [1.72, 4.59, 16.75], [0.18, 3.02, 16.55], [9.32, 2.8, 18.77], [1.67, 4.52, 18.71], [1.56, 7.79, 7.94], [0.01, 6.23, 7.66], [0.0, 6.23, 9.86], [1.56, 7.79, 10.05], [1.56, 7.79, 12.21], [0.0, 6.23, 12.21], [0.08, 5.95, 14.32], [1.61, 7.54, 14.5], [1.63, 7.56, 16.75], [0.06, 6.02, 16.55], [9.3, 6.2, 18.78], [1.66, 7.51, 18.98], [4.68, 1.56, 7.94], [3.12, 0.0, 7.66], [3.12, 0.0, 9.86], [4.67, 1.56, 10.05], [4.67, 1.56, 12.21], [3.11, -0.0, 12.21], [3.21, 9.07, 14.31], [4.73, 1.32, 14.52], [4.75, 1.34, 16.8], [3.19, 9.13, 16.51], [3.05, 9.17, 18.73], [4.85, 1.31, 19.15], [4.68, 4.67, 7.94], [3.12, 3.12, 7.66], [3.12, 3.12, 9.86], [4.67, 4.67, 10.05], [4.67, 4.67, 12.21], [3.11, 3.11, 12.21], [3.14, 2.87, 14.32], [4.74, 4.4, 14.49], [4.72, 4.48, 16.74], [3.17, 2.92, 16.55], [3.36, 2.79, 18.78], [4.68, 4.5, 18.98], [4.68, 7.79, 7.94], [3.12, 6.23, 7.66], [3.12, 6.23, 9.86], [4.67, 7.79, 10.05], [4.67, 7.79, 12.21], [3.11, 6.23, 12.21], [3.35, 6.14, 14.31], [4.9, 7.7, 14.54], [4.83, 7.68, 16.81], [3.28, 6.12, 16.53], [3.37, 6.21, 18.78], [4.85, 7.69, 19.17], [7.79, 1.56, 7.94], [6.24, 0.0, 7.66], [6.23, 0.0, 9.86], [7.79, 1.56, 10.05], [7.79, 1.56, 12.21], [6.23, -0.0, 12.21], [6.45, 9.25, 14.31], [8.01, 1.47, 14.53], [7.93, 1.43, 16.78], [6.39, 9.24, 16.56], [6.35, 9.17, 18.79], [7.83, 1.32, 19.14], [7.79, 4.67, 7.94], [6.24, 3.12, 7.66], [6.23, 3.12, 9.86], [7.79, 4.67, 10.05], [7.79, 4.67, 12.21], [6.23, 3.11, 12.21], [6.31, 2.82, 14.31], [7.83, 4.43, 14.5], [7.86, 4.46, 16.74], [6.28, 2.89, 16.51], [6.34, 3.1, 18.73], [8.0, 4.49, 18.98], [7.79, 7.79, 7.94], [6.24, 6.23, 7.66], [6.23, 6.23, 9.86], [7.79, 7.79, 10.05], [7.79, 7.79, 12.21], [6.23, 6.23, 12.21], [6.26, 6.0, 14.31], [7.85, 7.52, 14.52], [7.83, 7.6, 16.8], [6.29, 6.04, 16.51], [6.34, 5.89, 18.73], [7.82, 7.69, 19.16], [3.99, 9.16, 30.74], [3.99, 6.82, 29.31], [3.99, 9.16, 27.64], [4.0, 6.82, 25.97], [3.96, 9.16, 24.35], [3.95, 6.79, 22.69], [4.27, 9.16, 21.1], [8.66, 9.16, 30.74], [8.66, 6.82, 29.31], [8.67, 9.16, 27.64], [8.67, 6.82, 25.97], [8.7, 9.16, 24.35], [8.7, 6.79, 22.7], [8.4, 9.16, 21.11], [1.65, 6.82, 30.74], [1.65, 4.49, 29.31], [1.66, 6.82, 27.64], [1.66, 4.49, 25.97], [1.66, 6.85, 24.34], [1.66, 4.48, 22.76], [1.66, 6.76, 21.04], [3.99, 4.49, 30.74], [3.99, 2.15, 29.31], [3.99, 4.49, 27.64], [4.0, 2.15, 25.97], [4.03, 4.49, 24.34], [3.96, 2.19, 22.69], [3.94, 4.49, 21.04], [6.32, 6.82, 30.74], [6.33, 4.49, 29.31], [6.33, 6.82, 27.64], [6.33, 4.49, 25.97], [6.33, 6.79, 24.35], [6.33, 4.49, 22.57], [6.33, 7.1, 21.1], [8.66, 4.49, 30.74], [8.66, 2.15, 29.31], [8.67, 4.49, 27.64], [8.67, 2.15, 25.97], [8.63, 4.49, 24.35], [8.7, 2.19, 22.7], [8.71, 4.49, 21.05], [1.65, 2.15, 30.74], [1.65, 9.16, 29.31], [1.66, 2.15, 27.64], [1.66, 9.16, 25.97], [1.66, 2.12, 24.35], [1.66, 9.16, 22.57], [1.66, 2.19, 21.05], [6.32, 2.15, 30.74], [6.33, 9.16, 29.31], [6.33, 2.15, 27.64], [6.33, 9.16, 25.97], [6.33, 2.19, 24.35], [6.33, 9.16, 22.86], [6.34, 1.88, 21.1]], "relaxed_positions_A": [[1.56, 1.56, 7.94], [0.01, 0.0, 7.66], [0.0, 0.0, 9.86], [1.56, 1.56, 10.05], [1.56, 1.56, 12.21], [0.0, 0.0, 12.21], [-0.15, 9.34, 14.32], [1.57, 1.4, 14.42], [1.58, 1.59, 16.58], [0.01, 9.36, 16.54], [0.17, 9.36, 18.72], [1.58, 1.65, 18.88], [1.56, 4.67, 7.94], [0.01, 3.12, 7.66], [0.0, 3.12, 9.86], [1.56, 4.67, 10.05], [1.56, 4.67, 12.21], [0.0, 3.11, 12.21], [0.21, 3.17, 14.34], [1.67, 4.86, 14.41], [1.56, 4.64, 16.67], [0.01, 3.14, 16.57], [9.24, 2.99, 18.79], [1.59, 4.68, 18.6], [1.56, 7.79, 7.94], [0.01, 6.23, 7.66], [0.0, 6.23, 9.86], [1.56, 7.79, 10.05], [1.56, 7.79, 12.21], [0.0, 6.23, 12.21], [-0.03, 6.17, 14.33], [1.49, 7.79, 14.44], [1.6, 7.77, 16.64], [0.04, 6.23, 16.58], [9.21, 6.4, 18.78], [1.58, 7.7, 18.91], [4.68, 1.56, 7.94], [3.12, 0.0, 7.66], [3.12, 0.0, 9.86], [4.67, 1.56, 10.05], [4.67, 1.56, 12.21], [3.11, 0.0, 12.21], [3.19, 9.17, 14.32], [4.62, 1.53, 14.5], [4.68, 1.56, 16.75], [3.16, 9.36, 16.53], [2.99, 9.36, 18.72], [4.79, 1.49, 19.25], [4.68, 4.67, 7.94], [3.12, 3.12, 7.66], [3.12, 3.12, 9.86], [4.67, 4.67, 10.05], [4.67, 4.67, 12.21], [3.11, 3.11, 12.21], [2.94, 3.13, 14.35], [4.64, 4.58, 14.42], [4.7, 4.71, 16.6], [3.15, 3.15, 16.57], [3.29, 2.97, 18.77], [4.6, 4.67, 18.88], [4.68, 7.79, 7.94], [3.12, 6.23, 7.66], [3.12, 6.23, 9.86], [4.67, 7.79, 10.05], [4.67, 7.79, 12.21], [3.11, 6.23, 12.21], [3.25, 6.39, 14.33], [4.85, 7.88, 14.58], [4.72, 7.83, 16.8], [3.13, 6.22, 16.56], [3.3, 6.4, 18.77], [4.8, 7.88, 19.26], [7.79, 1.56, 7.94], [6.24, 0.0, 7.66], [6.23, 0.0, 9.86], [7.79, 1.56, 10.05], [7.79, 1.56, 12.21], [6.23, 0.0, 12.21], [6.39, 9.44, 14.32], [7.92, 1.67, 14.58], [7.82, 1.59, 16.81], [6.27, 9.38, 16.58], [6.26, 9.36, 18.75], [7.73, 1.5, 19.28], [7.79, 4.67, 7.94], [6.24, 3.12, 7.66], [6.23, 3.12, 9.86], [7.79, 4.67, 10.05], [7.79, 4.67, 12.21], [6.23, 3.11, 12.21], [6.26, 2.93, 14.32], [7.76, 4.61, 14.43], [7.8, 4.71, 16.61], [6.25, 3.1, 16.53], [6.26, 3.26, 18.71], [7.91, 4.67, 18.9], [7.79, 7.79, 7.94], [6.24, 6.23, 7.66], [6.23, 6.23, 9.86], [7.79, 7.79, 10.05], [7.79, 7.79, 12.21], [6.23, 6.23, 12.21], [6.12, 6.2, 14.34], [7.76, 7.71, 14.54], [7.81, 7.8, 16.79], [6.26, 6.3, 16.55], [6.26, 6.06, 18.73], [7.72, 7.89, 19.27], [3.93, 9.36, 30.72], [3.93, 7.02, 29.28], [3.94, 9.36, 27.62], [3.94, 7.02, 25.95], [3.89, 9.36, 24.33], [3.91, 7.0, 22.68], [4.2, 9.36, 21.05], [8.6, 9.36, 30.72], [8.6, 7.02, 29.28], [8.61, 9.36, 27.62], [8.61, 7.02, 25.95], [8.65, 9.36, 24.33], [8.63, 6.99, 22.68], [8.33, 9.36, 21.06], [1.59, 7.02, 30.72], [1.6, 4.69, 29.28], [1.6, 7.02, 27.62], [1.6, 4.69, 25.95], [1.6, 7.04, 24.29], [1.6, 4.68, 22.66], [1.6, 7.03, 21.01], [3.93, 4.69, 30.72], [3.93, 2.35, 29.28], [3.94, 4.69, 27.62], [3.94, 2.35, 25.95], [3.95, 4.69, 24.29], [3.9, 2.38, 22.67], [3.94, 4.7, 21.0], [6.27, 7.02, 30.72], [6.27, 4.69, 29.28], [6.27, 7.02, 27.62], [6.27, 4.69, 25.95], [6.27, 6.97, 24.33], [6.27, 4.69, 22.58], [6.27, 7.29, 21.05], [8.6, 4.69, 30.72], [8.6, 2.35, 29.28], [8.61, 4.69, 27.62], [8.61, 2.35, 25.95], [8.59, 4.69, 24.29], [8.64, 2.38, 22.68], [8.59, 4.69, 21.01], [1.59, 2.35, 30.72], [1.6, 9.36, 29.28], [1.6, 2.35, 27.62], [1.6, 9.36, 25.95], [1.6, 2.34, 24.29], [1.6, 9.36, 22.58], [1.6, 2.33, 21.0], [6.27, 2.35, 30.72], [6.27, 9.36, 29.28], [6.27, 2.35, 27.62], [6.27, 9.36, 25.95], [6.27, 2.4, 24.33], [6.27, 9.36, 22.85], [6.27, 2.08, 21.06]], "largest_force_eV_per_A": 0.075}, "run_times": ["structure search with the learned potential PET-MAD and D3 (164 atoms): 213 s on 16 vCPUs (AMD EPYC).", "r²SCAN+rVV10 relaxation of a slab in our DFT code, 4 runs (56 to 164 atoms): 36 to 3,286 s each on 16 vCPUs (Intel Xeon).", "r²SCAN+rVV10 single point of a slab in our DFT code (164 atoms): 256 s on 60 vCPUs (Intel Xeon).", "r²SCAN+rVV10 single point of a slab in our DFT code, 2 runs (56 to 108 atoms): 34 to 104 s each on 16 vCPUs (AMD EPYC, Intel Xeon)."]}